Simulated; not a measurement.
{"formula": "BaCaZr2O6", "space_group": "P4/mmm", "property": "effective masses", "method": {"name": "r²SCAN without spin–orbit coupling or phonons, as the bare bands' conductivity masses, averaged over each edge's carriers at 300 K", "program": "The DFT code and BoltzTraP2 26.3.1", "known_error": "In our tests against HSE06 with spin–orbit coupling, r²SCAN's mean masses were 8% off for the electrons of 12 semiconductors and 13% off for the holes of nine, which were mostly too light."}, "notes": ["A carrier's mass is the harmonic mean over directions.", "The distance to the next band is the least at one k-point, among the states within 0.1 eV of the edge.", "The remaining notes are on the crystal's structure and ground state.", "The gap in r²SCAN is typically 20 to 30% too narrow, by our tests."], "caution": "The crystal's structure or ground state is in some doubt; see the notes after the results.", "values": {"electron_mass_mₑ": 0.57, "electron_masses_by_direction_mₑ": {"in the ab plane": 0.57, "along c": 0.58}, "electron_density_of_states_mass_mₑ": 1.5, "effective_density_of_conduction_states_at_300_K_per_cm3": 4.4e+19, "conduction_bottom_at": "Γ", "distance_to_the_next_conduction_band_eV": 0.0, "hole_mass_mₑ": 2.0, "hole_masses_by_direction_mₑ": {"in the ab plane": 2.1, "along c": 1.8}, "hole_density_of_states_mass_mₑ": 6.1, "effective_density_of_valence_states_at_300_K_per_cm3": 3.7e+20, "valence_top_at": "M", "distance_to_the_next_valence_band_eV": 0.0}, "structure": {"cell": {"a": 4.158, "c": 8.312}, "sites": [["Ba", "1a", 0, 0, 0], ["Ca", "1b", 0, 0, 0.5], ["Zr", "2h", 0.5, 0.5, 0.2556], ["O", "1c", 0.5, 0.5, 0], ["O", "1d", 0.5, 0.5, 0.5], ["O", "4i", 0, 0.5, 0.2608]], "relaxed_in": "r²SCAN", "starting_structure": "a calculated one from the Materials Project"}, "ground_state": {"method": "r²SCAN", "program": "dft", "energy_above_hull_meV_per_atom": 98, "magnetic_order": "none"}, "notes_on_the_results": {"notes": ["Three bands meet at the conduction bottom, to within 5 meV.", "Two bands meet at the valence top, to within 5 meV.", "The remaining notes are on the crystal's structure and ground state.", "Another structure of this formula, one from the Materials Project in space group Imm2, lies 54 meV per atom below the crystal."]}, "run_times": {"this_property": ["r²SCAN single point with band energies (10 atoms, 64 k-points, bands at 50 k-points): 16 s on 4 vCPUs (Intel Xeon).", "r²SCAN single point with band energies, 5 runs (10 atoms, 64 k-points): from 6 s (bands at 180 k-points) to 13 s (bands at 247 k-points) on 16 vCPUs, summing to 44 s.", "BoltzTraP2, band interpolation and Boltzmann transport (10 atoms, 9 bands, 679 irreducible k-points): 29 s on 4 vCPUs (AMD EPYC).", "Together these used 15 vCPU-minutes."]}}